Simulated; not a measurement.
{"formula": "C", "space_group": "R-3m", "property": "Seebeck coefficient against doping and temperature", "of": {"carriers": "holes"}, "method": {"name": "Boltzmann equation at a constant relaxation time, on HSE06's bands with spin–orbit coupling, as our own script fitted them to its levels and r²SCAN's", "program": "The DFT code and BoltzTraP2 26.3.1", "known_error": "In our tests on five undoped semimetals at 300 K, it had the wrong sign in two, and missed the measured coefficients by 8 to 79 μV/K, while it gave another, Fe₂VAl, a false gap of about 1 eV. In our tests on 16 doped crystals with gaps under 1 eV in r²SCAN, it missed 66 measured coefficients by 20 μV/K in the median, and nine in ten by under 70."}, "notes": ["BoltzTraP2 interpolated the bands from 438 k-points that symmetry leaves distinct, and misses further points near the edges by about 16 meV.", "Each mass is that of one parabolic band with as many holes and the same conductivity or Seebeck coefficient. Those are of the holes alone, and count the undoped crystal's own among them.", "While one sign of carrier conducts, the coefficient depends on how the relaxation time changes with energy, and not on its length. The second set of values has scattering in proportion to the density of states, which in doped crystals missed measurements by more, nearly always falling short, and sometimes had the wrong sign.", "The highest power factor is sought among the dopings of 10¹⁷ to 10²¹ per cm³ that give the coefficient the carriers' own sign, and leave the Fermi level within 0.5 eV of the gap.", "Doping only moves the Fermi level in the static crystal's bands, which is crude at 10²¹ per cm³. Phonon drag and polarons are left out, and whether the crystal can be so doped or so heated isn't calculated."], "caution": "Some of these results are doubtful; see the notes after them.", "values": {"seebeck_coefficient_microvolt_per_K": null}, "structure": {"cell": {"a": 2.455, "c": 10.049}, "sites": [["C", "6c", 0, 0, 0.1667]], "relaxed_in": "r²SCAN+rVV10", "starting_structure": "a measured one from the Crystallography Open Database"}, "ground_state": {"method": "r²SCAN+rVV10", "program": "dft", "energy_above_hull_meV_per_atom": 0, "magnetic_order": "none"}, "notes_on_the_results": {"notes": ["The interpolation misses further points near the edges by about 16 meV, which is more than our check allows. So the figures are only a guide, and aren't counted as this crystal's values.", "The bands are r²SCAN's, corrected by a fit to HSE06's own levels at 96 k-points. Near the edges the fit misses a point that is left out of it by about 7 meV, on average.", "The bands have a gap of 0.04 eV, against a gap of 0.06 eV in r²SCAN with spin–orbit coupling. A narrow gap or an overlap can change much with the method, and these results with it.", "Within 0.3 eV of their top, the valence bands have maxima at a point near k = (0.35, 0.31, 0.5) (6 valleys) and at a point near k = (0.33, 0.31, 0.17) (12 valleys, 0.02 eV lower). Here k is in the reciprocal axes of the conventional cell. Valleys with a barrier of under 15 meV between them count as one.", "If the real crystal has a gap, even HSE06 may leave it too narrow or closed, since the structure was relaxed without one, which can move the bonds that set it.", "The undoped crystal's own electrons and holes change the coefficient by 10 μV/K or more up to 10¹⁸ per cm³ at 300 K, up to 10¹⁹ at 600 K and up to 10²⁰ at 900 K, and the second set's often at heavier doping and lower temperature too. Those values hang on the gap, and on giving electrons and holes the same relaxation time.", "The undoped values hang on the gap, and the coefficient above all on the assumption that electrons and holes have the same relaxation time. At 300 and 600 K the two sets disagree even in its sign, so the bands alone don't settle it.", "A null Seebeck coefficient at one doping is where the Fermi level would lie over 0.5 eV beyond the gap, which wasn't calculated.", "The values without an axis are for grains of all orientations side by side. It can conduct under 5% as well along c as it does at best, so the coefficient there is of little use, and a few carriers of the other sign can set it.", "The remaining notes are on the crystal's structure and ground state.", "The ground state's bands, in r²SCAN+rVV10, touch or overlap only slightly, and that functional can close a real gap."]}, "run_times": {"this_property": ["r²SCAN single point, 2 runs (2 atoms): 1 s (675 k-points) and 2 s (2,560 k-points) on 4 vCPUs.", "r²SCAN single point with band energies, 5 runs (2 atoms, 1,323 k-points): from 1 s (bands at 31 k-points) to 10 s (bands at 3,808 k-points) on 4 vCPUs, summing to 17 s.", "r²SCAN+SOC single point with band energies, 4 runs (2 atoms, 1,323 k-points): from 6 s (bands at 105 k-points) to 10 s (bands at 264 k-points) on 4 vCPUs, summing to 29 s.", "Gaussian-process model of a hybrid's correction to the bands, 3 runs: 1 s each on 4 vCPUs (Intel Xeon), summing to 3 s.", "HSE06+SOC single point with band energies, 2 runs (2 atoms, 392 k-points, light settings): 28 s (bands at 20 k-points) and 40 s (bands at 28 k-points) on 16 vCPUs (AMD EPYC).", "BoltzTraP2, band interpolation and Boltzmann transport (2 atoms, 2 bands, 438 irreducible k-points): 22 s on 4 vCPUs (Intel Xeon).", "BoltzTraP2, band interpolation and search for valleys (2 atoms, 2 bands, 438 irreducible k-points): 14 s on 4 vCPUs (Intel Xeon).", "Together these used 24 vCPU-minutes."]}}